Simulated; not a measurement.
{"title": "The residual resistivity of amorphous Ir20Al80", "composition, at.%": {"Ir": 20.0, "Al": 80.0}, "series": ["The residual resistivity of amorphous Ir–Al"], "method": "The Kubo–Greenwood formula, summed by our own script on the levels and velocities of plane-wave PAW DFT in VASP 6.6.1, in r²SCAN, PBEsol and LDA, all on structures that PBEsol relaxed at 400 eV on 2×2×2 k-points. Each method has one self-consistent run on each cell, on 8 other inequivalent k-points, at 400 eV, with a Gaussian smearing of 0.1 eV and the PBE PAW datasets Al and Ir. The runs have no spin, and no moments were tried. A periodic cell conducts perfectly by itself, so each one's conductivity, as a mean over directions, was summed with an added scattering rate η of 0.1 to 0.5 eV (a Lorentzian's half width), and fitted to 1/(ρ + aη) + cη. The result is the cells' mean ρ, and the extrapolation is our own. The atoms are at rest, so it leaves out phonons, as well as grain boundaries, surfaces, spin–orbit coupling and localisation beyond the cell.", "structures found by": "Three glasses of 140 atoms in a cube were quenched on the learned potential PET-MAD-XS, which has no spin, with every mass set to 40 u. Each random packing was held at 4200 K for 4 ps, cooled to 1260 K at a fixed volume, in 20 ps, and then further at zero pressure. The learned potential PET-MAD relaxed its atoms, and PBEsol then relaxed those and its volume. That is a far faster quench than any real one, and a deposited film may be less dense, differently ordered, partly crystalline or of several phases.", "our tests": "We haven't tested the size of the glass's cell, or the speed of its quench.", "lab check": "This method missed its lab check on glasses. r²SCAN (or PBEsol, for one with moments) was off by a factor of 1.5 on average, where our limit for passing is 1.35, against the measured resistivities of 14 amorphous alloys of transition metals with Si, Al or N. It was too low for 12 of them, and sevenfold too low for the richest in Si. It also put two of Ti with Si in the wrong order, among three pairs that differ only in composition. All were of two elements, only one had N, and none had Cu, Ru, Rh, Ir, B, C, O or two transition metals.", "results": {"r²SCAN": {"the residual resistivity, in µΩ·cm": 176, "the same from each cell alone, µΩ·cm": [176, 143, 210], "the same from η of 0.2 to 0.6 eV, µΩ·cm": 185, "states at the Fermi level, per eV and atom": 0.27}, "PBEsol": {"the residual resistivity, in µΩ·cm": 164, "the same from each cell alone, µΩ·cm": [166, 136, 190], "the same from η of 0.2 to 0.6 eV, µΩ·cm": 171, "states at the Fermi level, per eV and atom": 0.29}, "LDA": {"the residual resistivity, in µΩ·cm": 163, "the same from each cell alone, µΩ·cm": [165, 136, 187], "the same from η of 0.2 to 0.6 eV, µΩ·cm": 170, "states at the Fermi level, per eV and atom": 0.3}}, "the methods' range, as % of their mean": 8, "each element's rough share of the states at the Fermi level within the atoms' spheres, in r²SCAN, %": {"Ir": 59, "Al": 41}, "the relaxed cells, in PBEsol": {"density, g/cm³": 6.17, "shortest and typical distance from an atom of the first element to the nearest of the second, Å": {"Ir–Ir": [2.73, 3.38], "Ir–Al": [2.39, 2.47], "Al–Al": [2.45, 2.65]}}, "the first cell": {"vectors, Å": [[13.093, 0.0, 0.0], [0.0, 13.093, 0.0], [0.0, 0.0, 13.093]], "atoms, Å": [["Al", 2.79, 12.13, 2.48], ["Al", 12.76, 5.88, 11.71], ["Al", 8.74, 1.37, 9.02], ["Al", 11.9, 0.83, 11.41], ["Al", 10.96, 1.05, 7.55], ["Al", 7.04, 6.07, 1.61], ["Al", 0.02, 6.0, 7.7], ["Al", 3.9, 1.36, 11.79], ["Al", 5.38, 12.17, 11.98], ["Al", 5.9, 7.7, 3.99], ["Al", 5.42, 5.08, 4.45], ["Al", 0.07, 0.49, 9.21], ["Al", 6.28, 11.06, 1.2], ["Al", 4.77, 3.45, 2.41], ["Al", 11.87, 8.43, 8.2], ["Al", 11.12, 0.23, 0.82], ["Al", 8.58, 7.82, 3.37], ["Al", 1.71, 9.22, 7.58], ["Al", 3.37, 8.33, 11.42], ["Al", 2.96, 12.17, 12.83], ["Al", 4.72, 0.55, 6.31], ["Al", 4.66, 0.77, 1.17], ["Al", 11.02, 2.06, 2.9], ["Al", 8.36, 9.88, 5.85], ["Al", 8.32, 11.13, 11.97], ["Al", 3.33, 10.17, 9.39], ["Al", 3.23, 5.21, 9.12], ["Al", 11.37, 5.41, 9.58], ["Al", 2.35, 12.54, 10.02], ["Al", 11.3, 8.12, 2.8], ["Al", 5.91, 7.05, 6.64], ["Al", 12.49, 3.1, 8.67], ["Al", 4.74, 2.52, 8.34], ["Al", 6.36, 2.74, 0.33], ["Al", 10.72, 8.81, 5.72], ["Al", 12.55, 9.35, 0.28], ["Al", 12.66, 6.77, 0.98], ["Al", 8.82, 8.3, 7.91], ["Al", 6.93, 7.14, 9.66], ["Al", 12.63, 10.94, 9.07], ["Al", 11.35, 11.36, 11.75], ["Al", 6.53, 1.11, 10.74], ["Al", 1.15, 12.1, 7.23], ["Al", 0.38, 12.24, 13.03], ["Al", 8.67, 4.87, 9.72], ["Al", 6.35, 2.2, 4.53], ["Al", 2.32, 2.04, 2.58], ["Al", 7.27, 5.57, 11.94], ["Al", 9.92, 6.92, 0.49], ["Al", 10.32, 4.79, 11.9], ["Al", 6.11, 9.52, 8.17], ["Al", 7.71, 3.69, 2.97], ["Al", 10.51, 11.41, 7.29], ["Al", 12.1, 10.52, 4.14], ["Al", 2.1, 9.71, 0.6], ["Al", 2.32, 2.73, 9.97], ["Al", 6.68, 3.76, 6.62], ["Al", 4.1, 8.89, 2.25], ["Al", 4.97, 12.27, 9.27], ["Al", 11.03, 10.79, 1.56], ["Al", 7.06, 10.25, 3.56], ["Al", 7.6, 8.32, 12.36], ["Al", 1.73, 3.79, 7.3], ["Al", 4.7, 11.5, 4.26], ["Al", 9.6, 7.33, 10.68], ["Al", 0.58, 8.06, 5.45], ["Al", 12.07, 8.49, 10.84], ["Al", 8.09, 11.8, 9.06], ["Al", 11.62, 6.31, 4.93], ["Al", 2.61, 1.1, 7.8], ["Al", 5.82, 5.02, 8.72], ["Al", 9.8, 5.47, 2.89], ["Al", 10.16, 10.1, 9.75], ["Al", 4.26, 7.67, 8.98], ["Al", 2.81, 6.31, 3.99], ["Al", 8.77, 9.52, 1.32], ["Al", 2.41, 5.66, 11.69], ["Al", 4.47, 4.83, 0.11], ["Al", 6.57, 0.1, 2.92], ["Al", 6.7, 11.86, 6.59], ["Al", 0.71, 2.82, 4.58], ["Al", 11.52, 4.3, 1.19], ["Al", 8.29, 1.42, 6.33], ["Al", 9.73, 3.43, 4.82], ["Al", 3.53, 3.01, 5.08], ["Al", 12.04, 3.79, 6.18], ["Al", 0.3, 0.36, 2.79], ["Al", 0.99, 4.42, 2.31], ["Al", 2.27, 6.88, 1.31], ["Al", 2.08, 0.51, 5.07], ["Al", 9.28, 0.59, 11.71], ["Al", 0.09, 1.93, 0.62], ["Al", 1.49, 8.92, 3.04], ["Al", 1.1, 10.26, 11.12], ["Al", 12.84, 3.23, 11.38], ["Al", 9.39, 12.32, 5.02], ["Al", 2.31, 3.2, 0.08], ["Al", 5.59, 9.87, 10.84], ["Al", 8.3, 3.05, 11.6], ["Al", 3.45, 8.94, 5.08], ["Al", 10.38, 6.35, 7.23], ["Al", 9.7, 3.67, 7.58], ["Al", 5.29, 3.53, 10.92], ["Al", 2.77, 6.8, 6.73], ["Al", 8.05, 5.82, 5.04], ["Al", 3.85, 10.99, 6.86], ["Al", 8.82, 12.27, 2.19], ["Al", 12.16, 12.86, 5.52], ["Al", 1.29, 7.42, 9.64], ["Al", 5.08, 7.42, 0.01], ["Al", 1.58, 10.92, 4.81], ["Al", 8.75, 1.86, 1.25], ["Ir", 10.37, 2.9, 10.02], ["Ir", 0.41, 6.74, 3.24], ["Ir", 1.06, 7.87, 12.21], ["Ir", 10.59, 12.66, 9.64], ["Ir", 10.08, 9.29, 12.31], ["Ir", 0.95, 5.42, 5.56], ["Ir", 6.58, 0.66, 8.15], ["Ir", 7.96, 5.74, 7.57], ["Ir", 9.68, 10.05, 3.59], ["Ir", 8.64, 4.46, 0.71], ["Ir", 0.47, 11.01, 2.16], ["Ir", 4.32, 0.95, 3.77], ["Ir", 10.71, 2.46, 12.89], ["Ir", 4.46, 10.01, 13.06], ["Ir", 0.32, 1.56, 6.86], ["Ir", 4.6, 6.2, 2.25], ["Ir", 12.72, 10.22, 6.54], ["Ir", 6.58, 8.52, 1.66], ["Ir", 4.16, 4.71, 6.76], ["Ir", 7.32, 0.02, 0.16], ["Ir", 11.93, 4.24, 3.67], ["Ir", 5.82, 9.64, 5.7], ["Ir", 8.64, 1.32, 3.77], ["Ir", 11.11, 12.66, 3.23], ["Ir", 4.91, 6.06, 10.92], ["Ir", 7.85, 9.39, 10.05], ["Ir", 0.89, 4.8, 9.77], ["Ir", 1.33, 1.13, 11.57]]}, "run_times": ["melting and quenching, on the learned potential PET-MAD-XS, 3 runs (140 atoms): 1,306 to 1,399 s each on 4 vCPUs (AMD EPYC).", "relaxations with the learned potential PET-MAD, and not DFT, 3 runs (140 atoms): 29 to 31 s each on 4 vCPUs (Intel Xeon).", "PBEsol relaxation, in VASP, 3 runs (140 atoms): 425 to 826 s each on 32 vCPUs (AMD EPYC, Intel Xeon).", "r²SCAN single point with optical matrix elements, in VASP, 3 runs (140 atoms): 558 to 882 s each on 32 vCPUs (AMD EPYC, Intel Xeon).", "PBEsol single point with optical matrix elements, in VASP, 3 runs (140 atoms): 285 to 434 s each on 32 vCPUs (AMD EPYC, Intel Xeon).", "LDA single point with optical matrix elements, in VASP, 3 runs (140 atoms): 417 to 472 s each on 32 vCPUs (AMD EPYC, Intel Xeon)."]}